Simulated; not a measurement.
{"formula": "CoIF2", "space_group": "C2/m", "property": "band gap", "method": {"name": "HSE06, without phonons or spin–orbit coupling", "program": "dft", "known_error": "In our tests HSE06 left no gap in two magnets that are measured to have one of about 1 eV or more."}, "notes": ["The calculation keeps the crystal's symmetry, so it could miss a gap that needs orbitals or charges to order, or atoms to pair.", "The remaining notes are on the crystal's structure and ground state.", "r²SCAN+U+rVV10 can choose the wrong magnetic order, or give one to a crystal that really has none.", "With a U, an order of the d orbitals can distort a crystal far more than it really does."], "caution": "The crystal's structure or ground state is in some doubt; see the notes after the results.", "values": {"band_gap_eV": 0.0, "sizes_of_the_largest_moments_within_atomic_spheres_μB": {"Co": 2.65}}, "structure": {"cell": {"a": 5.443, "b": 3.37, "c": 7.801, "beta": 91.58}, "sites": [["Co", "2a", 0, 0, 0], ["I", "2c", 0, 0, 0.5], ["F", "4i", 0.3394, 0, 0.1129]], "relaxed_in": "r²SCAN+U+rVV10 (U = 2.3 eV on Co)", "starting_structure": "a calculated one from the Alexandria database"}, "ground_state": {"method": "r²SCAN+U+rVV10", "program": "dft", "energy_above_hull_meV_per_atom": 161, "band_gap_eV": 0.0, "band_gap_with_spin_orbit_eV": 0.0, "magnetic_order": "antiferromagnetic", "kind_of_order_is_decided_in_this_method": false}, "notes_on_the_results": {"notes": ["The valence and conduction bands overlap, by at least 0.60 eV.", "The remaining notes are on the crystal's structure and ground state.", "The crystal's relaxation began in space group R-3m with 4 atoms in the primitive cell, and didn't keep that symmetry.", "The magnetic order is undecided, since the lowest states are too close to rank with confidence.", "The crystal comes out as a metal with its U, which suits insulators: a U favours moments, and an order of charges or orbitals that would open a gap can be missed."]}, "run_times": {"this_property": ["HSE06 single point with band energies, 2 runs (16 atoms, 48 k-points, bands at 10 k-points, spin-polarised): 1.9 to 2.2 min each on 16 vCPUs (Intel Xeon).", "PBEsol+U single point, 2 runs (16 atoms, 15 k-points, spin-polarised): 8 s each on 4 vCPUs (Intel Xeon).", "PBEsol+U search for the lowest filling of the orbitals (16 atoms, 15 k-points, spin-polarised, light settings): 52 s on 4 vCPUs (Intel Xeon).", "Together these used 69 vCPU-minutes."]}}